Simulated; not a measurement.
{"formula": "K4SnTe2Se2", "space_group": "Pnma", "property": "refractive index and optical absorption", "method": {"name": "r²SCAN+rVV10 by independent particles, moved to HSE06's gap, without excitons, local fields, phonons or spin–orbit coupling", "program": "dft", "known_error": "In our tests on 54 crystals with direct gaps over 1.2 eV, it missed the refractive index measured below the gap by 3% on average, while Abbe numbers were about a quarter too high, and absorption near the edge was often only half the measured."}, "notes": ["If p, d or f levels of Te form a band edge, spin–orbit coupling mixes them, which can shrink the spread between polarisations.", "The onsets share the error of HSE06's gap. In our tests on 150 semiconductors to which it gave 1 to 4 eV, HSE06 missed the measured gap by 0.3 eV on average, and was up to about 1 eV too narrow in ionic ones.", "The remaining notes are on the crystal's structure and ground state.", "The gap in r²SCAN+rVV10 is typically 20 to 30% too narrow, by our tests.", "With spin–orbit coupling a gap in r²SCAN+rVV10 is usually too narrow, so it needn't be nearer the real one than the gap without."], "caution": "Some of these results are doubtful; see the notes after them.", "values": {"refractive_index_at_long_wavelengths": 2.14, "electronic_permittivity": 4.6, "refractive_index_at_589_nm": 2.34, "refractive_index_at_589_nm_by_polarisation": {"along a": 2.4, "along b": 2.24, "along c": 2.39}, "birefringence_at_long_wavelengths": 0.07, "birefringence_at_589_nm": 0.164, "abbe_number": null, "onset_of_direct_absorption_at_1_per_μm_eV": 2.48, "onset_above_band_gap_eV": 0.06, "onset_of_direct_absorption_at_10_per_μm_eV": 2.81, "direct_absorption_at_589_nm_per_μm": 0, "efficiency_of_an_ideal_solar_cell_0.5_μm_thick_by_direct_absorption_percent": 12.5}, "structure": {"cell": {"a": 14.754, "b": 10.618, "c": 8.433}, "sites": [["K", "4a", 0, 0, 0], ["K", "4c", 0.0671, 0.25, 0.4777], ["K", "8d", 0.2283, 0.5349, 0.6446], ["Sn", "4c", 0.3389, 0.25, 0.7643], ["Te", "4c", 0.1618, 0.25, 0.877], ["Te", "4c", 0.3325, 0.25, 0.4356], ["Se", "8d", 0.0822, 0.5536, 0.3564]], "relaxed_in": "r²SCAN+rVV10", "starting_structure": "a calculated one from the Materials Project"}, "ground_state": {"method": "r²SCAN+rVV10", "program": "dft", "energy_above_hull_meV_per_atom": 0, "magnetic_order": "none"}, "notes_on_the_results": {"notes": ["Every transition is moved up by 0.47 eV, which makes the least direct gap 2.42 eV, as in HSE06. That is also its band gap.", "The transition across r²SCAN+rVV10's least direct gap, at Γ, is allowed: its Kane energy 2|p|²/m is 1.57 eV, as a mean over polarisations (4.7 along a, 0.00 along b and 0.00 along c).", "Some polarisation reaches 1 per μm at 2.43 eV, and at 2.65 eV all of them do, a spread of 0.21 eV. By axis, it is first reached at 2.43 eV along a, 2.65 eV along b and 2.59 eV along c.", "Up to 9 eV, the mean ε₂, smoothed by 0.1 eV, has peaks of 3.2 at 3.1 eV and 9.5 at 5.2 eV.", "The mean index rises by 0.2951 from 656 to 486 nm, for an Abbe number of 4.6, which doesn't count, since the crystal absorbs at or near those wavelengths.", "Sunlight (AM1.5G) offers 7.2 mA/cm² above the band gap of 2.42 eV, of which a film 500 nm thick on a mirror, with no reflection at its front, absorbs 6.4. With only the radiative loss of a perfect absorber with that gap, a film's efficiency would be 12.5%.", "Spin–orbit coupling, which is left out, narrows the least direct gap by 0.13 eV, and may move the onsets by as much.", "The remaining notes are on the crystal's structure and ground state.", "The ground state's band edges weren't searched for again with spin–orbit coupling, so its gap with that may be too wide."]}, "run_times": {"this_property": ["HSE06 single point with band energies (36 atoms, 4 k-points, bands at 6 k-points): 53 s on 32 vCPUs (AMD EPYC).", "r²SCAN+rVV10 single point with independent-particle optics (36 atoms, 18 k-points, 450 bands, k·p interpolation between the k-points): 68 s on 16 vCPUs (AMD EPYC).", "r²SCAN+rVV10 single point with independent-particle optics (36 atoms, 18 k-points, 1 k-point for the optics, 74 empty bands): 82 s on 16 vCPUs (AMD EPYC).", "Together these used 68 vCPU-minutes."]}}